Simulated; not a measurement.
{"conductor": "RuAl (CsCl type)", "boundary": "Σ41 (540)[001] symmetric tilt boundary", "disorientation_deg": 12.7, "series": ["The resistance of grain boundaries in RuAl (CsCl type): symmetric tilt about [001]", "The resistance of the Σ41 (540)[001] symmetric tilt boundary in cubic conductors"], "method": "Landauer transmission at zero bias between two semi-infinite perfect crystals, from plane-wave PAW DFT in our DFT code, in r²SCAN, PBEsol and LDA, all on one structure. The junction's potential comes from a slab of 251 atoms, with about 15 Å or more of each crystal, k-points that span 57 Å or more, Fermi–Dirac occupations at 300 K and no search for lower electronic states. Each crystal's potential comes from a bulk run of its own. The plane waves fade out smoothly around 450 eV in r²SCAN, 360 eV in PBEsol and 450 eV in LDA. The conductance per area, G, is averaged over the electrons' energies at 300 K, with the atoms at rest, and is summed over 236 inequivalent k-points in r²SCAN, which the program refined. With G₁ and G₂ the perfect crystals' ballistic conductances, the specific resistance is 1/G − (1/G₁ + 1/G₂)/2, a formula that takes the arriving electrons' directions to be randomised. G is both spins' sum, as if they mixed freely in the crystals. 1 fΩ m² is 10⁻¹⁵ Ω m². In r²SCAN, PBEsol and LDA we left out the program's second self-consistent run, at 300 K and on refined k-points.", "structure_found_by": "The clean boundary is flat, ordered and at 0 K. 5,570 trials on interatomic potentials, ranked by the learned potential PET-MAD, proposed its forms, at the crystal's own composition. r²SCAN relaxed the best in a periodic bicrystal, whose boundaries are about 17 Å apart, and this is the lowest that ended soundly, or the simplest that ties with it. It was then set between two perfect crystals at r²SCAN's lattice, which were held at the offset of that bicrystal's grains, and r²SCAN relaxed the 29 Å between them again, in a slab with about 7 Å or more of each.", "tests": "On 15 ordered grain boundaries in 11 conductors, 25 Å of each crystal in the slab changed the resistance by at most 0.5%. Relaxing a region about 10 Å thicker around each of those boundaries changed its resistance by at most 2%. As a second code, SIESTA with TBtrans repeated 200 of our smaller ordered boundaries in PBEsol, on the same structures and by the same formula. Of those, 95 had a guest, and 183 were drawn at random. It gave no result on 2 more. Our DFT code's whole resistance differed from SIESTA's by a median 1.3%, and by at most 20%.", "lab_check": "We found no usable measurement of the resistance of a boundary or fault in such a compound. On elemental metals' clean boundaries this method missed its lab check, as in earlier studies, since real polycrystals resisted up to several times as much.", "doubts": ["Some of these results are doubtful; see the notes after them."], "results": {"r²SCAN": {"specific_resistance_fOhm_m2": 0.564, "conductance_per_fOhm_m2": 0.7705, "perfect_crystal's_ballistic_conductance_per_fOhm_m2": 1.36, "percent_of_channels_reflected": 43.5, "specific_resistance_by_spin_fOhm_m2": {"up": 1.15, "down": 1.1}, "program's_estimate_of_the_k_sum's_error_in_the_conductance_percent": 0.8}, "PBEsol": {"specific_resistance_fOhm_m2": 0.543, "conductance_per_fOhm_m2": 0.7838, "perfect_crystal's_ballistic_conductance_per_fOhm_m2": 1.36, "percent_of_channels_reflected": 42.5, "specific_resistance_by_spin_fOhm_m2": {"up": 1.08, "down": 1.08}, "program's_estimate_of_the_k_sum's_error_in_the_conductance_percent": 0.8}, "LDA": {"specific_resistance_fOhm_m2": 0.541, "conductance_per_fOhm_m2": 0.7847, "perfect_crystal's_ballistic_conductance_per_fOhm_m2": 1.36, "percent_of_channels_reflected": 42.5, "specific_resistance_by_spin_fOhm_m2": {"up": 1.08, "down": 1.08}, "program's_estimate_of_the_k_sum's_error_in_the_conductance_percent": 0.8}}, "range_across_methods_as_percent_of_their_mean": 4.2, "resistivity_that_one_such_boundary_across_a_line_every_10_nm_would_add_uOhm_cm": {"r²SCAN": 5.64, "PBEsol": 5.43, "LDA": 5.41}, "copper_calculated_likewise": {"boundary": "Σ5 (210)[001] symmetric tilt boundary", "specific_resistance_fOhm_m2": {"r²SCAN": 0.142, "PBEsol": 0.14, "LAK": 0.146}, "this_boundary's_over_that": {"r²SCAN": 4.0, "PBEsol": 3.9}}, "the_boundary": {"about": "In r²SCAN, for the clean boundary in the periodic bicrystal. A bond joins unlike atoms within 3.23 Å. An atom is disturbed if its neighbours lie, as a root mean square, over a tenth of the shortest bond from their places in either grain. The grains are distorted even in their middles, so the bicrystal's two boundaries interact. ", "lattice_constants_A": [2.983, 2.983, 2.983], "energy_J_m2": 1.415, "excess_volume_A3_per_A2": 0.26, "repeat's_area_A2": 57.0, "the_boundary's_plane_is": "no mirror or glide plane", "disturbed_atoms_per_nm2": 24.6, "net_bonds_missing_per_nm2": 10.5, "shortest_distances_A": {"bicrystal": {"Al–Al": 2.71, "Al–Ru": 2.42, "Ru–Ru": 2.35}, "bulk": {"Al–Al": 2.98, "Al–Ru": 2.58, "Ru–Ru": 2.98}}}, "its_electrons": {"method": "r²SCAN", "percent_reflected_at_0.15_eV_below_the_Fermi_level_at_it_and_0.15_eV_above": [42, 44, 45], "least_and_most_Bader_charge_e": {"between_the_crystals": {"Ru": [-2.51, -1.29], "Al": [1.82, 2.17]}, "in_the_lower_crystal": {"Ru": -2.12, "Al": 2.12}}, "least_and_most_moment_muB": {"Ru": [-0.3, 0.44], "Al": [0.0, 0.0]}}, "structure": {"repeat_in_the_plane_A": [[2.983, 0.0, 0.0], [0.0, 19.1007, 0.0]], "lower_crystal": {"fills_the_heights_below_A": 2.09, "vectors_A": [[2.983, 0.0, 0.0], [0.0, 19.1007, 0.0], [0.0, 4.1928, 0.4659]], "atoms_A": [["Ru", -1.492, 15.191, 5.934], ["Al", 0.0, 14.958, 8.03]]}, "atoms_between_A": [["Ru", 1.492, 0.748, 2.201], ["Al", 0.0, 2.848, 2.429], ["Ru", 1.492, 4.95, 2.66], ["Al", 0.0, 7.052, 2.901], ["Ru", 1.492, 9.151, 3.136], ["Al", 0.0, 11.244, 3.388], ["Ru", 1.492, 13.329, 3.628], ["Al", 0.0, 15.418, 3.855], ["Ru", 1.492, 17.508, 4.077], ["Al", 0.0, 0.51, 4.29], ["Ru", 1.492, 2.617, 4.513], ["Al", 0.0, 4.726, 4.74], ["Ru", 1.492, 6.833, 4.988], ["Al", 0.0, 8.934, 5.222], ["Ru", 1.492, 11.028, 5.5], ["Al", 0.0, 13.105, 5.758], ["Ru", 1.492, 15.188, 5.975], ["Al", 0.0, 17.28, 6.182], ["Ru", 1.492, 0.277, 6.38], ["Al", 0.0, 2.389, 6.59], ["Ru", 1.492, 4.5, 6.817], ["Al", 0.0, 6.606, 7.073], ["Ru", 1.492, 8.715, 7.307], ["Al", 0.0, 10.796, 7.618], ["Ru", 1.492, 12.873, 7.889], ["Al", 0.0, 14.948, 8.108], ["Ru", 1.492, 17.035, 8.287], ["Al", 0.0, 0.042, 8.465], ["Ru", 1.492, 2.155, 8.66], ["Al", 0.0, 4.275, 8.883], ["Ru", 1.492, 6.385, 9.153], ["Al", 0.0, 8.487, 9.366], ["Ru", 1.492, 10.577, 9.745], ["Al", 0.0, 12.63, 10.066], ["Ru", 1.492, 14.698, 10.242], ["Al", 0.0, 16.794, 10.396], ["Ru", 1.492, 18.897, 10.548], ["Al", 0.0, 1.929, 10.712], ["Ru", 1.492, 4.057, 10.948], ["Al", 0.0, 6.151, 11.232], ["Ru", 1.492, 8.282, 11.44], ["Al", 0.0, 10.342, 11.905], ["Ru", 1.492, 12.369, 12.25], ["Al", 0.0, 14.447, 12.407], ["Ru", 1.492, 16.541, 12.514], ["Al", 0.0, 18.67, 12.612], ["Ru", 1.492, 1.699, 12.759], ["Al", 0.0, 3.826, 12.963], ["Ru", 1.492, 5.948, 13.35], ["Al", 0.0, 7.973, 13.379], ["Ru", 1.492, 10.04, 14.154], ["Al", 0.0, 12.125, 14.536], ["Ru", 1.492, 14.197, 14.58], ["Al", 0.0, 16.299, 14.638], ["Ru", 1.492, 18.416, 14.688], ["Al", 0.0, 1.459, 14.747], ["Ru", 1.492, 3.669, 15.012], ["Al", 0.0, 5.814, 15.409], ["Ru", 1.492, 8.015, 15.466], ["Ru", 1.492, 11.864, 16.768], ["Al", 0.0, 14.002, 16.771], ["Ru", 1.492, 16.134, 16.769], ["Ru", 1.492, 1.173, 16.78], ["Al", 0.0, 18.192, 16.785], ["Al", 0.0, 3.159, 16.808], ["Al", 0.0, 9.776, 17.141], ["Ru", 1.492, 7.499, 17.757], ["Al", 0.0, 5.525, 18.37], ["Ru", 1.492, 3.476, 18.655], ["Al", 0.0, 1.322, 18.829], ["Ru", 1.492, 18.327, 18.877], ["Al", 0.0, 16.214, 18.903], ["Ru", 1.492, 14.116, 18.945], ["Al", 0.0, 12.023, 19.04], ["Ru", 1.492, 9.939, 19.335], ["Al", 0.0, 7.91, 19.906], ["Ru", 1.492, 5.83, 20.343], ["Al", 0.0, 3.712, 20.675], ["Ru", 1.492, 1.573, 20.841], ["Al", 0.0, 18.549, 20.96], ["Ru", 1.492, 16.427, 21.035], ["Al", 0.0, 14.332, 21.121], ["Ru", 1.492, 12.258, 21.28], ["Al", 0.0, 10.216, 21.547], ["Ru", 1.492, 8.163, 21.991], ["Al", 0.0, 6.053, 22.389], ["Ru", 1.492, 3.929, 22.675], ["Al", 0.0, 1.799, 22.879], ["Ru", 1.492, 18.77, 23.027], ["Al", 0.0, 16.667, 23.156], ["Ru", 1.492, 14.573, 23.294], ["Al", 0.0, 12.504, 23.464], ["Ru", 1.492, 10.446, 23.75], ["Al", 0.0, 8.369, 24.104], ["Ru", 1.492, 6.281, 24.427], ["Al", 0.0, 4.164, 24.715], ["Ru", 1.492, 2.036, 24.92], ["Al", 0.0, 19.023, 25.106], ["Ru", 1.492, 16.913, 25.27], ["Al", 0.0, 14.825, 25.435], ["Ru", 1.492, 12.751, 25.644], ["Al", 0.0, 10.68, 25.894], ["Ru", 1.492, 8.608, 26.203], ["Al", 0.0, 6.506, 26.496], ["Ru", 1.492, 4.398, 26.757], ["Al", 0.0, 2.28, 26.979], ["Ru", 1.492, 0.163, 27.182], ["Al", 0.0, 17.163, 27.375], ["Ru", 1.492, 15.071, 27.571], ["Al", 0.0, 12.992, 27.783], ["Ru", 1.492, 10.916, 28.032], ["Al", 0.0, 8.827, 28.307], ["Ru", 1.492, 6.734, 28.569], ["Al", 0.0, 4.623, 28.826], ["Ru", 1.492, 2.507, 29.042], ["Al", 0.0, 0.4, 29.266], ["Ru", 1.492, 17.395, 29.478], ["Al", 0.0, 15.307, 29.691], ["Ru", 1.492, 13.221, 29.92], ["Al", 0.0, 11.139, 30.155], ["Ru", 1.492, 9.053, 30.409], ["Al", 0.0, 6.954, 30.655], ["Ru", 1.492, 4.852, 30.897]], "upper_crystal": {"fills_the_heights_above_A": 30.997, "vectors_A": [[-2.983, 0.0, 0.0], [0.0, -19.1007, 0.0], [0.0, -4.1928, 0.4659]], "atoms_A": [["Ru", 1.492, 3.91, 22.495], ["Al", 0.0, 4.143, 24.591]]}}, "notes_on_the_results": {"doubts": ["Few or none of the search's random starts led straight to this form, so a lower one may well exist.", "The bicrystal in which it was searched was distorted even in its grains' middles, so thicker grains may have another form.", "In PBEsol and LDA: the program warned of lost moment."]}, "run_times": ["r²SCAN relaxation between two leads, in our DFT code (183 atoms): 4,204 s on 32 vCPUs (AMD EPYC).", "r²SCAN transmission in our DFT code (251 atoms): 439 s on one H100.", "PBEsol transmission in our DFT code (251 atoms): 442 s on one H100.", "LDA transmission in our DFT code (251 atoms): 442 s on one H100."]}